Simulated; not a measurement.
{"formula": "PbSn2Br6", "space_group": "R-3m", "property": "Mössbauer parameters", "of": {"nucleus": "119Sn"}, "method": {"name": "r²SCAN+rVV10", "program": "dft", "known_error": "In our tests its isomer shifts missed 27 measured ones by 0.12 mm/s on average, and its splittings were typically a quarter off, and too large for tin(II)."}, "notes": ["The parameters are for atoms at rest. Velocities are for the γ ray of 23.87 keV. The splitting has the sign of eQVzz, for the excited level's tabulated quadrupole moment Q of −132 mb (Stone, IAEA, INDC(NDS)-0833, 2021).", "The isomer shift is against CaSnO₃ or SnO₂, from the density at the nucleus by a straight line that is fitted to the measured shifts of 27 sites. How well it ranks similar crystals hasn't been tested.", "Spin–orbit coupling is left out, which can move the gradients at and beside Pb and Sn. In our tests it moved some heavy elements' by next to nothing, and Bi's in Bi₂Se₃ by over half.", "The remaining notes are on the crystal's structure and ground state.", "Without spin–orbit coupling, the gap in r²SCAN+rVV10 of a halide of Tl or Pb is typically about 10% too narrow.", "With spin–orbit coupling a gap in r²SCAN+rVV10 is usually too narrow, so it needn't be nearer the real one than the gap without."], "values": {"sites": {"Sn": {"isomer_shift_mm_per_s": 4.27, "quadrupole_splitting_mm_per_s": -0.18, "Vzz_1e21_V_per_m2": 2.22, "asymmetry": 0, "Vzz_axis": "along c"}}}, "structure": {"cell": {"a": 4.338, "c": 56.693}, "sites": [["Pb", "3a", 0, 0, 0], ["Sn", "6c", 0, 0, 0.4448], ["Br", "6c", 0, 0, 0.0824], ["Br", "6c", 0, 0, 0.1928], ["Br", "6c", 0, 0, 0.3032]], "relaxed_in": "r²SCAN+rVV10", "starting_structure": "a calculated one from the Open Quantum Materials Database"}, "ground_state": {"method": "r²SCAN+rVV10", "program": "dft", "energy_above_hull_meV_per_atom": 49, "magnetic_order": "none"}, "notes_on_the_results": {"notes": ["By Löwdin's projections, Sn's valence shell holds 1.98 s and 1.43 p electrons, of which the p orbital along the axis of Vzz holds 0.45 electrons, and the two across it 0.49 each on average. These counts move charge from anions to cations, so they compare only between sites with like neighbours, and to about 0.03 electron. In our tests an imbalance of under 0.2 electron followed the gradient poorly. In a few test crystals an s electron was worth about +3.6 mm/s of shift, and a p electron −0.4."]}, "run_times": {"this_property": ["r²SCAN+rVV10 single point with electric field gradients (9 atoms, 169 k-points): 19 s on 4 vCPUs (Intel Xeon).", "r²SCAN+rVV10 single point (9 atoms, 169 k-points): 24 s on 4 vCPUs (Intel Xeon).", "Together these used 2.9 vCPU-minutes."]}}